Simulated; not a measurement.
{"formula": "YFe2SiP", "space_group": "I4mm", "property": "magnetic moments under pressure", "method": {"name": "r²SCAN, from cells of slightly less and more volume with the shape and atoms relaxed, at 0 K", "program": "dft", "known_error": "In our tests of r²SCAN on three strongly magnetic metals, the net moment's fall with pressure was within 12% of the measured one in two of them, but three times too small in YFe₂, and in 29 crystals whose d ln m/d ln V was 1 or more, another meta-GGA found no magnetic order in half, and typically differed by a factor of two in the rest."}, "notes": ["The remaining notes are on the crystal's structure and ground state.", "r²SCAN puts the magnetic metals Cr, Fe and Co too low in energy beside many of their compounds, so one that has been made can seem unstable, most of all where that element is among its competing phases.", "r²SCAN can give a metal moments that are too large, or that the real one lacks, and can choose the wrong order."], "caution": "The crystal's structure or ground state is in some doubt; see the notes after the results.", "structure": {"cell": {"a": 3.888, "c": 9.782}, "sites": [["Y", "2a", 0, 0, 0], ["Fe", "4b", 0, 0.5, 0.2446], ["Si", "2a", 0, 0, 0.3723], ["P", "2a", 0, 0, 0.6221]], "relaxed_in": "r²SCAN", "starting_structure": "a calculated one from the Open Quantum Materials Database"}, "values": {"log_moment_slope_with_log_volume": 2.36, "hydrostatic_bulk_modulus_GPa": 117}, "ground_state": {"method": "r²SCAN", "program": "dft", "energy_above_hull_meV_per_atom": 154, "magnetic_order": "antiferromagnetic"}, "notes_on_the_results": {"notes": ["With 2% less and more volume (steps of 0.02 in ln V), and the shape and atoms relaxed, in the same magnetic order, the pressure changes by +2.38 and −2.28 GPa, which is a bulk modulus of 117 GPa. Each 1% of volume changes a by 0.28% and c by 0.43%.", "The integral of the spin density's size, which is 0.96 μB per atom, changes by −5.28% when squeezed and by +4.16% when stretched, so d ln m/d ln V is 2.36.", "The remaining notes are on the crystal's structure and ground state.", "In its magnetic order, a distortion strains the crystal by up to 1.4%, which is averaged out in the structure that is given."]}, "run_times": {"this_property": ["r²SCAN relaxation in a fixed cell, 8 runs (10 atoms, 640 k-points, spin-polarised): from 34 s (2 steps) to 55 s (4 steps) on 16 vCPUs (AMD EPYC), summing to 6.3 min."]}}